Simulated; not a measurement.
{"formula": "K3AmF7", "space_group": "Cm", "property": "relaxed structure and formation energy", "method": {"name": "r²SCAN", "program": "dft", "known_error": "On compounds of Pa to Cm in our tests, with or without rVV10, it missed over 50 measured formation enthalpies by 0.07 to 0.08 eV per atom and 147 volumes by 2.2% on average."}, "notes": ["DFT took every step of the relaxation. No distortion of lower symmetry was looked for, except any that an order of spins or orbitals brings, so the crystal may be unstable against one.", "The values with spin–orbit coupling rest on a further run, with no atom moved and the spins started along c. All the others leave it out. With Pa to Cm we haven't tested the coupling's effect on the formation energy against measurement, and it can differ much between functionals and between programs.", "The hull is built from a list of measured and predicted phases of these elements, in the same method. Most of those were relaxed by a learned potential and then loosely by DFT, which in a few left the potential's cell as it was.", "In our tests the cohesive energies of Th to Cm missed by up to 1 eV per atom.", "The density takes Am's mass number as 243.", "A label such as K1 counts that element's sites, in the structure's order.", "The formation energy is relative to bcc K, distorted double hcp Am (antiferromagnetic in r²SCAN, unlike the real metal) and F₂ molecules.", "Our list of phases has no other structure of this formula, so none was compared.", "Nearly all the compounds of Am from which the hull is built are copies of like elements' compounds, so a missing competing phase is likelier than usual.", "A partly filled 5f shell has several states in r²SCAN, and a calculation can end in one that is up to 0.1 eV per atom above the lowest, with another gap and another ranking of the magnetic orders. In our tests against measurement, r²SCAN bound trivalent americium too weakly, by about 0.8 eV for each Am atom, and tetravalent by 0.4. So it can make americium divalent where it really isn't.", "The moments on americium are the spins alone, without the orbital moment, which opposes the spin and is usually as large or larger. The real moments on americium, and their order, may be quite different, or they may vanish.", "Americium has no stable isotope, so this crystal is radioactive.", "With spin–orbit coupling a gap in r²SCAN is usually too narrow, so it needn't be nearer the real one than the gap without.", "r²SCAN can choose the wrong magnetic order, or give one to a crystal that really has none."], "caution": "Some of these results are doubtful; see the notes after them.", "values": {"formation_energy_eV_per_atom": -3.315, "energy_above_hull_meV_per_atom": 17, "cohesive_energy_eV_per_atom": 4.31, "band_gap_eV": 1.17, "gap_is_direct": false, "least_direct_gap_eV": 1.2, "density_g_per_cm3": 3.95, "volume_Å3_per_atom": 18.86, "magnetic_order": "ferromagnetic", "kind_of_order_is_decided_in_this_method": false, "net_moment_μB_per_formula_unit": 5.0, "formation_energy_with_spin_orbit_eV_per_atom": -3.354, "band_gap_with_spin_orbit_eV": 1.01, "dimensions_of_bonding": 3, "is_polar": true, "nearest_neighbours_Å": {"Am–F": 2.18, "K–F": 2.58}, "neighbours": {"K1 and K2": "7 F at 2.58 to 2.86 Å", "Am": "7 F at 2.18 to 2.28 Å", "F1, F2, F3, F4 and F5": "1 Am at 2.18 to 2.28 Å and 3 K at 2.58 to 2.86 Å"}, "shortest_distances_of_other_pairs_Å": {"K–K": 3.83}, "lowest_mixture_of_other_formulas": [{"formula": "K2AmF6", "space_group": "Immm", "share_of_atoms": 0.818, "formation_energy_eV_per_atom": -3.422, "structure_is_by_analogy": true}, {"formula": "KF", "space_group": "Fm-3m", "share_of_atoms": 0.182, "formation_energy_eV_per_atom": -2.929, "structure_is_from": "the Materials Project"}], "energy_above_that_mixture_meV_per_atom": 17}, "structure": {"cell": {"a": 8.757, "b": 8.176, "c": 7.154, "beta": 125.88}, "sites": [["K", "2a", 0, 0, 0], ["K", "4b", -0.0026, 0.2658, 0.5221], ["Am", "2a", 0.4565, 0, 0.9891], ["F", "2a", 0.1347, 0, 0.7616], ["F", "2a", 0.3631, 0, 0.2246], ["F", "2a", 0.6496, 0, 0.8825], ["F", "4b", 0.1197, 0.3063, 0.2378], ["F", "4b", 0.3615, 0.2147, 0.7659]], "relaxed_in": "r²SCAN", "before_relaxation": {"source": "a guess, made by putting other elements into another crystal's structure, with its cell estimated from like compounds, by learned potentials and a fit to DFT's volumes", "left_out_as_compressed": true, "compared_with": "the relaxed cell, which is over 3% larger"}}, "notes_on_the_results": {"notes": ["The lowest orders that were compared lie within 1 meV per magnetic atom of each other, so in this method the crystal would order only below about 10 K, if at all, unless other pairs of spins couple more strongly.", "The relaxed crystal is itself among the listed phases, one built by analogy with a form of K₃PuF₇.", "The magnetic order is undecided, since the lowest states are too close to rank with confidence.", "The band gap is indirect, from Γ to the zone-boundary point k = (0, 1, 0). Both edges of the gap belong to the majority spin. The least direct gap within one spin lies at a point near k = (0, 0.47, 0). r²SCAN puts the filled 5f levels of americium too high and the empty ones too low, so the real gap may be much wider than r²SCAN's, as it was by 1.5 to 2 eV in our tests of three dioxides. Here k is in the reciprocal axes of the conventional cell."]}, "run_times": {"relaxation_and_ground_state": ["r²SCAN single point, 8 runs (spin-polarised): from 29 s (11 atoms, 48 k-points, light settings) to 86 s (22 atoms, 24 k-points, light settings) on 4 vCPUs (Intel Xeon), summing to 5.9 min.", "r²SCAN single point, 4 runs (spin-polarised): from 30 s (22 atoms, 24 k-points, light settings) to 2.1 min (22 atoms, 100 k-points) on 16 vCPUs (Intel Xeon), summing to 3.8 min.", "r²SCAN relaxation (11 atoms, 45 k-points, spin-polarised, 7 steps): 56 s on 16 vCPUs (Intel Xeon).", "r²SCAN single point with band energies, 2 runs (11 atoms, 200 k-points, spin-polarised): 68 s (bands at 33 k-points) and 74 s (bands at 107 k-points) on 16 vCPUs (Intel Xeon).", "r²SCAN single point with band energies (11 atoms, 32 k-points, bands at 14 k-points, spin-polarised): 96 s on 4 vCPUs (Intel Xeon).", "r²SCAN+SOC single point with band energies, 2 runs (11 atoms, 32 k-points): 57 s (bands at 14 k-points) and 4.8 min (with a search for the band edges over many further k-points) on 16 vCPUs (Intel Xeon).", "Together these used 3.9 vCPU-hours."]}}